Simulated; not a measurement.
{"formula": "CaLaNpO6", "space_group": "P-31c", "property": "Mössbauer parameters", "of": {"nucleus": "237Np"}, "method": {"name": "r²SCAN", "program": "dft", "known_error": "In our tests its isomer shifts missed 6 measured ones by 6 mm/s on average, of a range of 92."}, "notes": ["The parameters are for atoms at rest. They are calculated with harder PAW data than usual. Velocities are for the γ ray of 59.54 keV. The coupling is eQVzz, for the ground level's tabulated quadrupole moment Q of +3886 mb (Stone, IAEA, INDC(NDS)-0833, 2021).", "The isomer shift is against NpAl₂, from the density at the nucleus by a straight line that is fitted to the measured shifts of 6 sites. So few sites, of which only one is in a metal, make the known error itself unsure. The one of Np(VI) was missed by 16 mm/s when it was left out of the fit. We haven't compared this nucleus's calculated couplings with measured ones.", "Spin–orbit coupling is left out, which can move the gradients at and beside Np. In our tests it moved some heavy elements' by next to nothing, and Bi's in Bi₂Se₃ by over half.", "The remaining notes are on the crystal's structure and ground state.", "Where empty 5f levels set the gap, that in r²SCAN can be far narrower than a hybrid functional's, and we haven't tested it against measurement.", "With spin–orbit coupling a gap in r²SCAN is usually too narrow, so it needn't be nearer the real one than the gap without."], "structure": {"cell": {"a": 5.78, "c": 9.768}, "sites": [["Ca", "2c", "1/3", "2/3", 0.25], ["La", "2b", 0, 0, 0], ["Np", "2d", "2/3", "1/3", 0.25], ["O", "12i", 0.0403, 0.3744, 0.638]], "relaxed_in": "r²SCAN", "starting_structure": "a calculated one from the Alexandria database"}, "values": {"sites": {"Np": {"isomer_shift_mm_per_s": -83, "quadrupole_coupling_mm_per_s": 41.27, "Vzz_1e21_V_per_m2": 21.1, "asymmetry": 0, "Vzz_axis": "along c"}}}, "ground_state": {"method": "r²SCAN", "program": "dft", "energy_above_hull_meV_per_atom": 74, "magnetic_order": "none"}, "run_times": {"this_property": ["r²SCAN single point with electric field gradients (18 atoms, 196 k-points, 800 eV cutoff): 49 s on 4 vCPUs (Intel Xeon)."]}}